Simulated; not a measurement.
{"formula": "Ge2TeSe", "space_group": "R3m", "property": "point defect", "of": {"defect": "Te on Ge's site", "site": ["Ge", "3a", 0, 0, 0.17]}, "method": {"name": "DD-RSH-CAM supercell at one k-point, with the atoms held where r²SCAN+rVV10 left them after a search in PBEsol, and corrected for its size", "program": "VASP 6.6.1, with our DFT code for the band gap and the permittivities, our DFT code for the step to the valence-band top, and pydefect 0.10.1 for the correction", "known_error": "This sort of defect wasn't checked systematically, but donors' levels deeper than 0.1 eV were 0.4 eV from measured ones on average, and anion vacancies' 0.2 eV. Any check of this hybrid's levels against measurement, here or in the notes, used r²SCAN's step from the supercell's highest filled level to the valence-band top. None was repeated with the hybrid's own step, which is used here. That step is calculated in our DFT code, and is taken to be the same in VASP. At its one k-point the perfect supercell has relaxed to a structure that differs by 0.08 Å (root mean square) from the crystal's own cell. The band edges are that cell's, and the supercell's may differ, so the levels' places in the gap are less sure."}, "notes": ["Charges from +2 to −2 were calculated, in a supercell of 48 atoms whose images lie 11.4 Å apart. There, at one mean-value k-point, away from Γ, VASP relaxed 18 defect structures with PBEsol, and then, with r²SCAN+rVV10, the best at each charge that the defect held. A relaxation stops, often at its first step in the second functional, once it is predicted to gain under 4 meV more in the first or 8 meV in the second, and that gain is counted. One that runs out of steps may have up to 50 meV left. The size correction (after Kumagai and Oba) uses a static permittivity of 16 to 26 by axis. Of two sites it is on the one that is lowest at a charge of +2, by 0.36 eV in PBEsol. Its other charges were started only there, and on another site its levels may differ.", "Only the nearest neighbours are listed, so longer bonds may be left out.", "The remaining notes are on the crystal's structure and ground state.", "With spin–orbit coupling a gap in r²SCAN+rVV10 is usually too narrow, so it needn't be nearer the real one than the gap without."], "caution": "Some of these results are doubtful; see the notes after them.", "structure": {"cell": {"a": 3.941, "c": 23.933}, "sites": [["Ge", "3a", 0, 0, 0], ["Ge", "3a", 0, 0, 0.17], ["Te", "3a", 0, 0, 0.5681], ["Se", "3a", 0, 0, 0.3864]], "relaxed_in": "r²SCAN+rVV10", "starting_structure": "a calculated one from the Alexandria database"}, "values": {"host_band_gap_eV": 0.36, "stable_charges": [0, -2], "further_charges_may_be_stable": true, "transition_levels": [{"charges": "0/-2", "above_valence_band_eV": 0.25, "below_conduction_band_eV": 0.11}]}, "ground_state": {"method": "r²SCAN+rVV10", "program": "our DFT code", "energy_above_hull_meV_per_atom": 85, "magnetic_order": "none"}, "notes_on_the_results": {"notes": ["VASP then ran DD-RSH-CAM on three of the defect's structures and on the perfect cell, with the atoms held. Those are the states that were stable in r²SCAN or might become so, and the hybrid hasn't tested any other charge. The valence-band top is the perfect cell's highest level, moved by DD-RSH-CAM's own step from its k-point to the true top, and the gap of 0.4 eV is DD-RSH-CAM's by our DFT code. These values leave out spin–orbit coupling, which narrows the ground state's gap by 0.14 eV. The step from the perfect cell's highest filled level to the valence-band top is 0.50 eV, by two DD-RSH-CAM runs in our DFT code on r²SCAN+rVV10's structures: the perfect supercell at its one k-point, and the crystal's own cell on a k-mesh. Having only one k-point shifts that level, usually downwards through the exact exchange, and counting the step from it cancels that error. DD-RSH-CAM's share of exact exchange falls from 100% at short range to 6% at long range, which is the inverse of the crystal's electronic permittivity, and is half way between at 0.4 Å.", "As the Fermi level rises through the gap, the defect's charge goes from 0 to −2. (0/−2) lies 0.25 eV above the valence-band top and 0.11 eV below the conduction-band bottom. It takes more than one electron at once, but there the charge −1 lies 0.09 eV higher, so near that a negative U isn't shown. No positive state was found to be stable in the gap.", "Counting from the valence-band top, the study from r²SCAN+rVV10's energies, in HSE06's gap of 0.5 eV, has (0/−2) at 0.22 eV. That puts (0/−2) 0.23 eV below HSE06's conduction-band bottom.", "At a charge of 0, it has 2 Te at 2.88 to 2.98 Å, 2 Se at 3.02 to 3.05 Å and 2 Ge at 3.21 to 3.32 Å, where Ge had 3 Te at 2.75 Å (of which 1 Te is now 3.87 Å away), and lies 1.0 Å off the site. At a charge of −2, it has 2 Ge at 2.81 to 3.09 Å, 2 Se at 2.92 to 3.22 Å and 2 Te at 3.07 to 3.39 Å, where Ge had 3 Te at 2.75 Å (of which 1 Te is now 4.03 Å away), and lies 1.2 Å off the site.", "That near the conduction-band bottom, and at so high a charge, (0/−2) may not lie in the gap at all, given the error of the correction for the cell's size.", "The remaining notes are on the crystal's structure and ground state.", "Another structure of this formula, one from the Materials Project in space group R-3m, whose strongest bonds, judged by their lengths, form a three-dimensional network, lies 11 meV per atom below the crystal.", "In r²SCAN+rVV10, a gap as narrow as this crystal's is often half the real one, or less."]}, "run_times": {"this_property": ["Our DFT code, r²SCAN DFPT permittivity and Born charges with their ground state (4 atoms, 256 k-points, 864-point k-mesh for the density and further k-points of its own for the field's response): 77 s on 4 vCPUs (AMD EPYC).", "Our DFT code, RPA@r²SCAN dielectric matrix at one q-point with its ground state (4 atoms, 4 k-points, 963 empty bands, 150 eV screening cutoff): 7 s on 16 vCPUs (AMD EPYC).", "Our DFT code, DD-RSH-CAM single point (4 atoms, 196 k-points): 42 s on 16 vCPUs (AMD EPYC).", "Our DFT code, DD-RSH-CAM's screened stand-in single point with band energies (4 atoms, 196 k-points, bands at 6 k-points): 98 s on 16 vCPUs (AMD EPYC).", "Our DFT code, r²SCAN single point, 2 runs (4 atoms): 5 s (100 k-points) and 7 s (432 k-points) on 4 vCPUs (AMD EPYC).", "Our DFT code, r²SCAN single point with band energies, 6 runs (4 atoms, 256 k-points): from 6 s (bands at 23 k-points) to 10 s (bands at 152 k-points) on 4 vCPUs (AMD EPYC), summing to 45 s.", "Our DFT code, HSE06 single point with band energies (4 atoms, 196 k-points, bands at 6 k-points): 80 s on 16 vCPUs (AMD EPYC).", "Our DFT code, r²SCAN DFPT Γ-point phonons, permittivity and Born charges with their ground state (4 atoms, 256 k-points, 864-point k-mesh for the density and further k-points of its own for the field's response): 37 s on 16 vCPUs (AMD EPYC).", "pydefect, finite-size charge corrections, 19 runs: 2 to 3 s each on 4 vCPUs (AMD EPYC), summing to 49 s.", "Our DFT code, DD-RSH-CAM single point of the perfect supercell for the step to the valence-band top (48 atoms, 1 k-point): 17 s on 16 vCPUs (Intel Xeon).", "Our DFT code, DD-RSH-CAM single point with band edges for the step to the valence-band top (4 atoms, 256 k-points): 10 s on 16 vCPUs (Intel Xeon).", "Its runs, timed or not, include those on the perfect crystal, and the semilocal search for the defect's structures."]}}